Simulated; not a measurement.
{"formula": "V8O15", "space_group": "P-1", "property": "magnetic moments under pressure", "method": {"name": "r²SCAN+U (U = 1 eV on V), from cells of slightly less and more volume with the shape and atoms relaxed, at 0 K", "program": "dft", "known_error": "In our tests of r²SCAN on three strongly magnetic metals, the net moment's fall with pressure was within 12% of the measured one in two of them, but three times too small in YFe₂, and in 29 crystals whose d ln m/d ln V was 1 or more, another meta-GGA found no magnetic order in half, and typically differed by a factor of two in the rest."}, "notes": ["The remaining notes are on the crystal's structure and ground state.", "r²SCAN+U can choose the wrong magnetic order, or give one to a crystal that really has none."], "caution": "The crystal's structure or ground state is in some doubt; see the notes after the results.", "structure": {"cell": {"a": 5.454, "b": 6.951, "c": 13.314, "alpha": 101.67, "beta": 97.11, "gamma": 107.45}, "sites": [["V", "2i", 0.1757, 0.1786, 0.4471], ["V", "2i", 0.1894, 0.684, 0.4534], ["V", "2i", 0.2137, 0.5128, 0.1913], ["V", "2i", 0.2179, 0.009, 0.1871], ["V", "2i", 0.2606, 0.327, 0.9409], ["V", "2i", 0.2626, 0.8254, 0.9293], ["V", "2i", 0.3052, 0.6372, 0.6774], ["V", "2i", 0.3082, 0.1538, 0.6872], ["O", "2i", 0.005, 0.8719, 0.4193], ["O", "2i", 0.0486, 0.5078, 0.3188], ["O", "2i", 0.073, 0.2168, 0.156], ["O", "2i", 0.0917, 0.8321, 0.0515], ["O", "2i", 0.1211, 0.5179, 0.8907], ["O", "2i", 0.1429, 0.1414, 0.7886], ["O", "2i", 0.1902, 0.8443, 0.6067], ["O", "2i", 0.2072, 0.4609, 0.5211], ["O", "2i", 0.3277, 0.1942, 0.3435], ["O", "2i", 0.352, 0.8173, 0.2447], ["O", "2i", 0.3819, 0.5094, 0.0775], ["O", "2i", 0.3995, 0.1332, 0.9742], ["O", "2i", 0.4261, 0.8255, 0.8175], ["O", "2i", 0.4576, 0.4486, 0.7182], ["O", "2i", 0.4848, 0.1988, 0.5476]], "relaxed_in": "r²SCAN+U (U = 1 eV on V)", "starting_structure": "a calculated one from the Materials Project"}, "values": {"log_moment_slope_with_log_volume": 0.25, "hydrostatic_bulk_modulus_GPa": 207}, "ground_state": {"method": "r²SCAN+U", "program": "dft", "energy_above_hull_meV_per_atom": 3, "magnetic_order": "ferromagnetic"}, "notes_on_the_results": {"notes": ["With 2% less and more volume (steps of 0.02 in ln V), and the shape and atoms relaxed, in the same magnetic order, the pressure changes by +4.38 and −3.89 GPa, which is a bulk modulus of 207 GPa. Each 1% of volume changes a by 0.34%, b by 0.33% and c by 0.37%, and the angles too.", "The integral of the spin density's size, which is 0.53 μB per atom, changes by −0.50% when squeezed and by +0.51% when stretched, so d ln m/d ln V is 0.25. The net moment doesn't change.", "The remaining notes are on the crystal's structure and ground state.", "The crystal comes out as a metal with its U, which suits insulators: a U favours moments, and an order of charges or orbitals that would open a gap can be missed."]}, "run_times": {"this_property": ["r²SCAN+U relaxation in a fixed cell, 9 runs (46 atoms, 216 k-points, spin-polarised): from 11 min (5 steps) to 18 min (8 steps) on 16 vCPUs (AMD EPYC), summing to 2.4 h."]}}